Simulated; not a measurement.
{"formula": "YbTe", "space_group": "Fm-3m", "property": "the electronic and static permittivities, Born charges and optical vibrations at Γ", "method": {"name": "the dielectric response, starting from the crystal as relaxed in B3LYP", "program": "our DFT code", "as_run": ["Our DFT code calculated the response to a field and the vibrations at Γ by perturbation theory in B3LYP, for the relaxed crystal."], "in_general": "Perturbation theory gives the electronic permittivity and, except in most magnets, the Born charges. Where it can't take the ground state's functional, another stands in. Harmonic vibrations give the ions' part. Against measurements, r²SCAN's electronic permittivity was typically 5% off (HSE06's 2%), at worst 31% high or 66% low, and the top frequency 3%. Across 120 crystals, r²SCAN's static permittivity was typically 4% off below 20, and 21% above. Our DFT code gives the electrons' response and force constants. A repeat uses VASP. Our own scripts take slopes where runs give only forces or Berry phases, impose symmetry and sum rules, find the modes, and apply Gonze and Lee's formulas."}, "notes": ["Our DFT code calculated the response to a field and the vibrations at Γ by perturbation theory in B3LYP, for the relaxed crystal."], "caution": "Some of these results are doubtful; see the notes after them.", "values": {"electronic_permittivity": null, "static_permittivity": null, "refractive_index": null, "birefringence": null, "lowest_optical_vibration_at_Γ_in_cm⁻¹": null, "highest_vibration_at_Γ_without_the_longitudinal_shift_in_cm⁻¹": null, "highest_vibration_at_Γ_with_the_longitudinal_shift_in_cm⁻¹": null}, "structure": {"cell": {"a": 6.497}, "sites": [["Yb", "4a", 0, 0, 0], ["Te", "4b", 0.5, 0.5, 0.5]], "relaxed_in": "B3LYP", "starting_structure": "a measured one from the Crystallography Open Database"}, "notes_on_the_results": {"notes": ["This tool's values are printed only as calculated, and are too unsure to count as results. The response to a field didn't converge with the k-points of our usual mesh, nor with those of a finer one.", "Electronic permittivity ε∞, with the ions held: 6.38. Well below the gap and above the vibrations, the mean gives a refractive index of 2.525.", "Born charges in e, as means over directions: Yb +2.52, Te −2.52.", "Static permittivity, with the ions free and the cell held: 13.7. The ions' part comes from the vibration at 92 cm⁻¹, whose kinetic energy is 58% Te and 42% Yb.", "Optical vibrations at Γ, without the longitudinal shift, in cm⁻¹: 92* (×3). Those marked * are infrared-active. With the field that a long polar wave brings, the highest frequency in any direction is 135 cm⁻¹."], "on_the_method": {"caveats": ["This tool's values are printed only as calculated, and are too unsure to count as results."]}}, "run_times": {"this_calculation": ["Our DFT code, B3LYP DFPT Γ-point phonons with their ground state (2 atoms, 8×8×8 k-mesh): 1.9 min on 32 vCPUs (AMD EPYC).", "Our DFT code, B3LYP single point (2 atoms, 5×5×5 k-mesh): 24 s on 16 vCPUs (Intel Xeon).", "Our DFT code, B3LYP DFPT permittivity and Born charges with their ground state (2 atoms, 5×5×5 k-mesh): 21 s on 16 vCPUs (Intel Xeon).", "Our DFT code, B3LYP DFPT permittivity and Born charges with their ground state (2 atoms, 432 k-points): 39 s on 32 vCPUs (AMD EPYC).", "Together these used 93 vCPU-minutes."]}}